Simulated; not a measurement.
{"formula": "Cu2MgSiS4", "space_group": "I-42m", "property": "orbital make-up of the electronic states", "method": {"name": "r²SCAN, with Löwdin's projections of the states", "program": "our DFT code", "known_error": "In our tests on 61 crystals, our DFT code and VASP agreed within 0.05 eV on a centre and 1 point on a share nine times in ten, but another choice of orbitals often changes a share by 10 to 60% of itself, and typically moves a centre by 0.1 eV, or by 0.3 for an early metal's d and 0.7 for a metal's p."}, "notes": ["Our DFT code projects the states on free atoms' orbitals, made orthogonal by Löwdin's method, and our own script averages over energy, so counts and shares are approximate.", "A shell's centre is the mean energy of the middle 80% of its filled states, over all its element's atoms, and its marks are the means around their 10% and 90% points. Its count includes its share of the bonds, so a formally empty shell has one too.", "Energies are from the valence-band top, and states are counted down to −12 eV, or −17 for Si 3p and S 3p. A shell may have gaps between its marks, so its centre is a mean and needn't be a level. Weight in a distant band can pull a mark far out, and the centre too.", "The shares of the highest filled and the lowest empty state are means over any states that are degenerate with them. Those within 0.3 eV can differ, since a flatter band nearby can outweigh that state.", "The remaining notes are on the crystal's structure and ground state.", "r²SCAN puts Cu's and Ag's filled d levels too high, so such a compound's gap is typically 0.6 to 1.1 eV too narrow, and can close."], "caution": "Some of these results are doubtful; see the notes after them.", "values": {"filled_shells": {"Cu 3d": {"electrons_per_atom": 9.8, "centre_eV": -1.67, "lower_mark_eV": -3.8, "upper_mark_eV": -0.6}, "Si 3p": {"electrons_per_atom": 2.2, "centre_eV": null, "lower_mark_eV": null, "upper_mark_eV": -3.0}, "S 3p": {"electrons_per_atom": 4.9, "centre_eV": -4.13, "lower_mark_eV": -6.5, "upper_mark_eV": -1.2}}, "shares_within_0.3_eV_of_the_valence_band_top_percent": {"Cu 3d": 56, "S 3p": 40, "Si 3p": 1, "the rest": 3}, "shares_within_0.3_eV_of_the_conduction_band_bottom_percent": {"S 3p": 11, "Si 3p": 11, "Cu 3d": 3, "the rest": 75}, "shares_of_the_highest_filled_state_percent": {"Cu 3d": 54, "S 3p": 44, "the rest": 2}, "shares_of_the_lowest_empty_state_percent": {"S 3p": 7, "the rest": 92}}, "structure": {"cell": {"a": 5.391, "c": 10.228}, "sites": [["Cu", "4d", 0, 0.5, 0.25], ["Mg", "2a", 0, 0, 0], ["Si", "2b", 0, 0, 0.5], ["S", "8i", 0.2249, 0.2249, 0.3742]], "relaxed_in": "r²SCAN", "starting_structure": "a calculated one from the Open Quantum Materials Database"}, "ground_state": {"method": "r²SCAN", "program": "our DFT code", "energy_above_hull_meV_per_atom": 3, "magnetic_order": "none"}, "notes_on_the_results": {"notes": ["Part of Si 3p lies far down, among the s bands, which pull its lower mark down to −14.0 eV, and can pull its centre too, which comes out at −7.94 eV, so neither is given as a value.", "The rest of the states lies in shells that aren't named, such as most elements' outer s, or in no orbital, as between the atoms. At the conduction-band bottom it is so large that the named shells are a poor description. Most metals' empty p shells aren't projected on, so their neighbours' counts and shares take in part of that weight."]}, "run_times": {"this_property": ["Our DFT code, r²SCAN single point with density of states (8 atoms, 6×6×6 k-mesh, 12×12×12 k-mesh for the density of states): 11 s on 16 vCPUs (AMD EPYC)."]}}